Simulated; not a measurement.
{"formula": "Ba2Ag5Zn5", "space_group": "Amm2", "property": "Bader charges", "method": {"name": "r²SCAN, with Bader's analysis of the density", "program": "our DFT code", "known_error": "In our tests on over 100 crystals, our DFT code's and VASP's mean charges of an element differed by 0.01 e in the median, and by about 0.3 e at most, in perchlorates, where our DFT code's match a calculation with all the electrons."}, "notes": ["Sites are numbered by element in the order of the structure's list, and are given only where an element's atoms differ by 0.05 e or more.", "A Bader charge is not an oxidation state: in a salt it's usually smaller, and in an alloy it also counts how the atoms share the space.", "Our own script averages the atoms' charges, and gives any maximum of the density on a bond between two like atoms of a non-metal or metalloid to those atoms.", "Electrons between the atoms, as in an electride, count as an atom's unless the density has a maximum there."], "values": {"mean_charges_e": {"Ba": 1.25, "Ag": -0.52, "Zn": 0.02}, "charges_of_unlike_sites_e": {"Ag1": -0.47, "Ag2": -0.51, "Ag3": -0.55, "Zn1": -0.09, "Zn2": 0.05}, "mean_basin_volumes_Å3": {"Ba": 28.1, "Ag": 23.5, "Zn": 16.8}}, "structure": {"cell": {"a": 5.367, "b": 10.822, "c": 8.877}, "sites": [["Ba", "2a", 0, 0, 0], ["Ba", "2b", 0.5, 0, 0.3456], ["Ag", "2a", 0, 0, 0.6078], ["Ag", "4d", 0, 0.1955, 0.3942], ["Ag", "4e", 0.5, 0.1866, 0.9374], ["Zn", "2b", 0.5, 0, 0.7366], ["Zn", "8f", 0.253, 0.2091, 0.6654]], "relaxed_in": "r²SCAN", "starting_structure": "a calculated one, made by putting other elements into a structure from the Materials Project or the Crystallography Open Database and relaxing it with the learned potential PET-OMat"}, "ground_state": {"method": "r²SCAN", "program": "our DFT code", "energy_above_hull_meV_per_atom": 5, "magnetic_order": "none"}, "run_times": {"this_property": ["Our DFT code, r²SCAN single point with Bader charges (12 atoms, 336 k-points): 90 s on 4 vCPUs (AMD EPYC)."]}}